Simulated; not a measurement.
{"property": "binding energies and charge levels of a defect pair", "host": "rutile SnO₂", "formula": "SnO2", "space_group": "P4_2/mnm", "defect": "N on a site of O next to a vacancy of O", "symbol": "N_O–v_O", "method": "The defects' values and the gaps are calculated by DFT, and not measured. The main ones are the hybrid HSE06's, with PBE0's and r²SCAN's beside them where those were obtained. The program is the DFT code, a plane-wave PAW code, at 420 eV, with one mean-value k-point in each supercell. In every functional the cell is held at r²SCAN's lattice, and the host's sites and the distances between them are r²SCAN's. At each charge r²SCAN relaxed many starts in the small cell (sites, bonds made or broken, spins and random moves), and the best of those in the main cell. HSE06 then relaxed the best few at the charges that might be stable, with further starts where a carrier might settle on one atom. PBE0, whose gap is wider, relaxed HSE06's lowest states again. Charged cells have Kumagai and Oba's correction (Phys. Rev. B 89, 195205), by our own code, with the static permittivity. Band edges are the perfect crystal's in the same functional, a hybrid's from a coarse mesh plus r²SCAN's change to a fine one, and they aren't shifted to the measured gap. As a check of the size, r²SCAN's lowest structures were relaxed again in the large cell. There is no spin–orbit coupling, dispersion term or vibrational energy. Each run's spin is collinear and fixed. Open shells with no net spin were tried only on dangling bonds in a covalent crystal, or where some moments had turned over by themselves. Holes on separate anions were mostly tried only with parallel spins, so their net spin is undecided.", "known_error": "Against 60 measured levels of pairs, most of them in Si and none a deep one in an oxide, this method's HSE06 missed by 0.09 eV on average and by at most 0.42, so close levels or spins may be in the wrong order, and 14 of the 60 came out metastable or at or beyond a band's edge. Against 18 measured binding energies HSE06 missed by 0.21 eV on average and by at most 0.74, nearly always binding too strongly. Other functionals' values weren't checked against measurements. Levels in wide-gap oxides and nitrides are probably less sure, since they move with the share of exact exchange. The large cell moved about 95% of r²SCAN's levels and bindings by 0.09 eV or less, though it tends to move a layered host's further. Searching 61 defects again, with three times the random moves, found a lower state in HSE06 for 5 of them, by 0.2 to 0.5 eV, and at 7 of 183 stable charges.", "definitions": "The two parts are nearest neighbours of their kinds of site, and an interstitial lies beside its partner or on an atom beside it. A binding energy is the separate parts' energy less the pair's, so it's positive where they attract. At a fixed charge the parts share it in the cheapest way that their counted states allow, which may leave a hole (h⁺) or an electron (e⁻) to the crystal. At a given Fermi level each has its own stable charge, and electrons come and go at that level. A neutral defect is the lowest of its neutral state and its charged ones with their carriers given to the crystal, at the band's edge or self-trapped. Each charge has the lowest sites, shape and spin that were found for it, so a level may join states on unlike sites. Levels are thermodynamic. Stable charges, structures and unlabelled values are HSE06's. A level at or just beyond an edge is of a localised state, and may lie inside the real gap, above all where HSE06's is too narrow. Another functional's values are for the same charges, from its own valence band, and may lie outside its own gap. They're left out where no such state was obtained in it, or its lowest isn't counted. A state isn't counted if a carrier has over 30% of its weight spread on the far half of the atoms, so shallow, hydrogen-like levels are missing, and such a donor or acceptor shows as charged across the gap. Nor is one in which the host breaks down at an extreme charge, by joining its anions with more holes than the parts bring or by further atoms leaving their sites, though most that have a milder charge's shape do count, as do most pairs with v_O at +2. Such states weren't searched in full. A state's energy is its cell's less the perfect cell's, with its electrons exchanged at the valence band's top and no reservoir for its atoms. Its nearest atoms are in Å from its middle. An atom's moment is the spin in its share of the cell, which can be a neighbour's dangling bond's. A small v is a vacancy.", "notes_with_values_in_HSE06_unless_they_name_another_method": ["Some of these results are doubtful; see the notes after them."], "band_gap_eV": {"HSE06": 2.84, "PBE0": 3.55, "r2SCAN": 1.77}, "binding_energies": {"at_fixed_charge": [{"reaction": "N_O(+4) + v_O(+2) → N_O–v_O(+6)", "doubt": "Undecided, since in HSE06 it would move by +0.5 eV with the rearranged states that aren't counted.", "binding_eV": {"HSE06": -1.95, "PBE0": -1.95, "r2SCAN": -1.99, "r2SCAN_in_the_large_cell": -1.91}}, {"reaction": "N_O(0) + v_O(+2) → N_O–v_O(+2)", "binding_eV": {"HSE06": 0.36, "PBE0": 0.35, "r2SCAN": 0.38, "r2SCAN_in_the_large_cell": 0.38}}, {"reaction": "N_O(0) + v_O(+1) → N_O–v_O(+1)", "binding_eV": {"HSE06": 1.38, "PBE0": 1.39, "r2SCAN": 1.21, "r2SCAN_in_the_large_cell": 1.2}}], "by_fermi_level_in_HSE06": [{"fermi_level": "the valence band's top", "reaction": "N_O(+5) + v_O(+2) + e⁻ → N_O–v_O(+6)", "binding_eV": {"HSE06": -2.26}}, {"fermi_level": "mid-gap", "reaction": "N_O(0) + v_O(+2) + e⁻ → N_O–v_O(+1)", "binding_eV": {"HSE06": 0.4}}, {"fermi_level": "the conduction band's bottom", "reaction": "N_O(-1) + v_O(0) → N_O–v_O(+1) + 2 e⁻", "binding_eV": {"HSE06": 0.65}}], "between_neutral_defects_in_HSE06": {"binding_eV": {"HSE06": 1.01}, "with_their_carriers_in_the_crystal": ["N_O–v_O(+1)"]}, "further_apart_in_r2SCAN": {"charge": 1, "about": "Some pairings beyond nearest neighbours, on the nearest pair's kinds of site, each relaxed once at its spin, with no search. A negative energy means that it's bound more strongly.", "pairings": [{"sites_apart_Å": 4.12, "energy_above_the_nearest_pair_eV": {"r2SCAN": 0.68}}, {"sites_apart_Å": 4.13, "energy_above_the_nearest_pair_eV": {"r2SCAN": 0.68}}, {"sites_apart_Å": 4.71, "energy_above_the_nearest_pair_eV": {"r2SCAN": 0.86}}, {"sites_apart_Å": 4.71, "energy_above_the_nearest_pair_eV": {"r2SCAN": 0.87}}, {"sites_apart_Å": 4.76, "energy_above_the_nearest_pair_eV": {"r2SCAN": 0.8}}, {"sites_apart_Å": 4.76, "energy_above_the_nearest_pair_eV": {"r2SCAN": 0.82}}, {"sites_apart_Å": 4.76, "energy_above_the_nearest_pair_eV": {"r2SCAN": 0.87}}, {"sites_apart_Å": 4.76, "energy_above_the_nearest_pair_eV": {"r2SCAN": 0.88}}]}}, "stable_charges_in_HSE06": [6, 2, 1], "charge_transition_levels": [{"transition": "(+6/+2)", "above_valence_band_eV": {"HSE06": 0.2, "PBE0": 0.58, "r2SCAN": -0.8, "r2SCAN_in_the_large_cell": -0.79}, "below_conduction_band_in_HSE06_eV": 2.64}, {"transition": "(+2/+1)", "above_valence_band_eV": {"HSE06": 1.38, "PBE0": 1.77, "r2SCAN": 0.56, "r2SCAN_in_the_large_cell": 0.57}, "below_conduction_band_in_HSE06_eV": 1.46}], "levels_of_metastable_charges_between": [{"transition": "(+6/+5)", "above_valence_band_eV": {"HSE06": 0.37, "r2SCAN": -0.58}, "below_conduction_band_in_HSE06_eV": 2.47}, {"transition": "(+5/+4)", "above_valence_band_eV": {"HSE06": 0.04, "r2SCAN": -0.91}, "below_conduction_band_in_HSE06_eV": 2.8}, {"transition": "(+4/+3)", "above_valence_band_eV": {"HSE06": 0.53, "r2SCAN": -0.47}, "below_conduction_band_in_HSE06_eV": 2.31}], "levels_at_or_just_beyond_an_edge_in_HSE06": [{"transition": "(+1/-1)", "above_valence_band_eV": {"HSE06": 3.03, "r2SCAN": 2.05}, "below_conduction_band_in_HSE06_eV": -0.19}], "parts_alone": {"N_O": {"stable_charges_in_HSE06": [5, 4, 0, -1], "charge_transition_levels": [{"transition": "(+5/+4)", "above_valence_band_eV": {"HSE06": 0.32, "PBE0": 0.7, "r2SCAN": -0.57, "r2SCAN_in_the_large_cell": -0.71}, "below_conduction_band_in_HSE06_eV": 2.53}, {"transition": "(+4/0)", "above_valence_band_eV": {"HSE06": 0.78, "PBE0": 1.16, "r2SCAN": -0.21, "r2SCAN_in_the_large_cell": -0.22}, "below_conduction_band_in_HSE06_eV": 2.07}, {"transition": "(0/-1)", "above_valence_band_eV": {"HSE06": 2.48, "PBE0": 2.88, "r2SCAN": 1.65, "r2SCAN_in_the_large_cell": 1.64}, "below_conduction_band_in_HSE06_eV": 0.36}], "levels_of_metastable_charges_between": [{"transition": "(+4/+3)", "above_valence_band_eV": {"HSE06": 1.03, "PBE0": 1.41, "r2SCAN": -0.06, "r2SCAN_in_the_large_cell": -0.11}, "below_conduction_band_in_HSE06_eV": 1.81}, {"transition": "(+3/+2)", "above_valence_band_eV": {"HSE06": 0.74, "PBE0": 1.13, "r2SCAN": -0.14, "r2SCAN_in_the_large_cell": -0.16}, "below_conduction_band_in_HSE06_eV": 2.1}, {"transition": "(+2/+1)", "above_valence_band_eV": {"HSE06": 1.02, "PBE0": 1.4, "r2SCAN": -0.22}, "below_conduction_band_in_HSE06_eV": 1.82}, {"transition": "(+1/0)", "above_valence_band_eV": {"HSE06": 0.32, "PBE0": 0.7, "r2SCAN": -0.42}, "below_conduction_band_in_HSE06_eV": 2.53}]}, "v_O": {"stable_charges_in_HSE06": [2, 1, 0], "charge_transition_levels": [{"transition": "(+2/+1)", "above_valence_band_eV": {"HSE06": 2.41, "PBE0": 2.81, "r2SCAN": 1.4, "r2SCAN_in_the_large_cell": 1.39}, "below_conduction_band_in_HSE06_eV": 0.43}, {"transition": "(+1/0)", "above_valence_band_eV": {"HSE06": 2.47, "PBE0": 2.86, "r2SCAN": 1.52, "r2SCAN_in_the_large_cell": 1.51}, "below_conduction_band_in_HSE06_eV": 0.37}]}}, "states": [{"method": "HSE06", "charge": 7, "stable_for_fermi_levels_eV": null, "net_spin_μB": 0, "structure": "One N lies between the sites, with 3 O at 1.40 to 1.41 Å. A 3-fold site of O is empty, 4.10 Å from the N. A 3-fold site of O is empty, 1.79 Å from the N. The two empty sites are 3.20 Å apart. Of the host's other atoms, these have drawn apart: O–Sn from 2.07 to 2.75 Å.", "energy_eV": {"HSE06": 748.913}, "of_which_Kumagai_Oba_correction_eV": 6.724}, {"method": "HSE06", "charge": 6, "stable_for_fermi_levels_eV": [0.0, 0.2], "net_spin_μB": 1, "structure": "One N lies between the sites, with 2 O at 1.33 to 1.36 Å. A 3-fold site of O is empty, 1.83 Å from the N. A 3-fold site of O is empty, 2.00 Å from the N. The two empty sites are 2.92 Å apart. Of the host's other atoms, these have drawn apart: O–Sn from 2.07 to 2.84 Å. Its largest moments, in μB, are 0.66 on N, 0.18 on O and 0.11 on O.", "energy_eV": {"HSE06": 748.465}, "of_which_Kumagai_Oba_correction_eV": 4.922, "nearest_atoms": ["N 0.77 -0.29 0.05", "O 1.62 0.62 -0.39", "O 1.55 -1.27 0.58", "Sn -1.66 -0.03 -2.55", "O -2.10 0.70 -0.72", "Sn -1.84 -0.27 0.95", "Sn 0.92 2.40 2.52", "Sn 0.76 2.54 -0.97", "Sn 0.94 -2.83 -0.93", "O 1.62 3.06 0.74", "O -0.12 -3.26 0.71", "O -0.62 -1.00 2.34", "Sn 3.42 -0.05 0.88", "O 1.68 -1.56 -2.34", "O -2.96 -1.59 -2.37", "O -0.68 3.65 2.35", "O 2.23 0.81 2.34", "O -0.17 -3.35 -2.47", "O -2.43 0.86 2.43"], "next_state_found": {"method": "HSE06", "higher_by_eV": {"HSE06": 0.26}, "net_spin_μB": 1, "structure": "One N lies between the sites, with 2 O at 1.33 to 1.36 Å and 1 Sn at 2.29 Å. A 3-fold site of O is empty, 4.20 Å from the N. A 3-fold site of O is empty, 1.36 Å from the N. The two empty sites are 3.20 Å apart. Its largest moments, in μB, are 0.62 on N, 0.16 on O and 0.14 on O."}}, {"method": "HSE06", "charge": 5, "stable_for_fermi_levels_eV": null, "net_spin_μB": 0, "structure": "One N lies between the sites, with 2 O at 1.42 to 1.47 Å and 1 Sn at 2.12 Å. A 3-fold site of O is empty, 2.55 Å from the N. A 3-fold site of O is empty, 1.89 Å from the N. The two empty sites are 2.92 Å apart. Of the host's other atoms, these have drawn together: Sn–O from 3.61 to 2.27 Å. Of the host's other atoms, these have drawn apart: O–Sn from 2.07 to 2.82 Å.", "energy_eV": {"HSE06": 748.836}, "of_which_Kumagai_Oba_correction_eV": 3.308}, {"method": "HSE06", "charge": 4, "stable_for_fermi_levels_eV": null, "net_spin_μB": 1, "structure": "One N lies between the sites, with 1 O at 1.30 Å and 2 Sn at 1.99 to 2.14 Å. A 3-fold site of O is empty, 1.50 Å from the N. A 3-fold site of O is empty, 1.40 Å from the N. The two empty sites are 2.61 Å apart. Of the host's other atoms, these have drawn apart: O–Sn from 2.07 to 3.03 Å. Its largest moments, in μB, are 0.54 on N and 0.42 on O.", "energy_eV": {"HSE06": 748.872}, "of_which_Kumagai_Oba_correction_eV": 2.171}, {"method": "HSE06", "charge": 3, "stable_for_fermi_levels_eV": null, "net_spin_μB": 0, "structure": "One N lies 0.51 Å from a 3-fold site of O, with 1 O at 1.54 Å and 3 Sn at 2.02 to 2.49 Å. A 3-fold site of O is empty, 2.28 Å from the N. Of the host's other atoms, these have drawn apart: O–Sn from 2.07 to 3.20 Å.", "energy_eV": {"HSE06": 749.4}, "of_which_Kumagai_Oba_correction_eV": 1.151}, {"method": "HSE06", "charge": 2, "stable_for_fermi_levels_eV": [0.2, 1.38], "net_spin_μB": 1, "structure": "One N lies on a 3-fold site of O, with 3 Sn at 2.07 to 2.25 Å. A 3-fold site of O is empty, 2.49 Å from the N. Its largest moments, in μB, are 0.94 on N.", "energy_eV": {"HSE06": 749.265}, "of_which_Kumagai_Oba_correction_eV": 0.526, "nearest_atoms": ["N 0.88 0.88 0.00", "Sn 0.15 0.15 -1.79", "Sn 0.15 0.15 1.79", "Sn 2.48 2.48 0.00", "Sn -2.53 -2.54 0.00", "O -1.37 -3.18 -1.54", "O -1.37 -3.18 1.54", "O -3.18 -1.39 1.54", "O -3.19 -1.39 -1.54", "O 1.46 -1.41 -1.58", "O 1.45 -1.41 1.58", "O -1.43 1.43 -1.58", "O -1.43 1.43 1.58"], "next_state_found": {"method": "HSE06", "higher_by_eV": {"HSE06": 0.23}, "net_spin_μB": 1, "structure": "One N lies on a 3-fold site of O, with 3 Sn at 2.10 to 2.13 Å and 1 O at 2.71 Å. A 3-fold site of O is empty, 3.17 Å from the N. Its largest moments, in μB, are 0.94 on N."}}, {"method": "HSE06", "charge": 1, "stable_for_fermi_levels_eV": [1.38, 2.84], "net_spin_μB": 0, "structure": "One N lies on a 3-fold site of O, with 3 Sn at 1.98 to 2.11 Å. A 3-fold site of O is empty, 2.51 Å from the N.", "energy_eV": {"HSE06": 750.644}, "of_which_Kumagai_Oba_correction_eV": 0.103, "nearest_atoms": ["N -0.89 -0.89 0.00", "Sn -0.19 -0.19 1.72", "Sn -0.19 -0.19 -1.72", "Sn -2.38 -2.38 0.00", "Sn 2.52 2.53 0.00", "O 1.37 3.19 -1.54", "O 1.37 3.19 1.54", "O 3.19 1.39 -1.54", "O 3.19 1.39 1.54", "O 1.47 -1.43 -1.61", "O 1.47 -1.43 1.61"]}, {"method": "HSE06", "charge": 0, "stable_for_fermi_levels_eV": null, "net_spin_μB": 1, "structure": "One N lies on a 3-fold site of O, with 3 Sn at 2.00 to 2.08 Å. A 3-fold site of O is empty, 2.53 Å from the N. Its largest moments, in μB, are 0.22 on Sn.", "energy_eV": {"HSE06": 753.674}, "of_which_Kumagai_Oba_correction_eV": 0}, {"method": "HSE06", "charge": -1, "stable_for_fermi_levels_eV": null, "net_spin_μB": 0, "structure": "One N lies on a 3-fold site of O, with 3 Sn at 2.00 to 2.03 Å. A 3-fold site of O is empty, 2.79 Å from the N.", "energy_eV": {"HSE06": 756.698}, "of_which_Kumagai_Oba_correction_eV": 0.185}], "search": {"charges_tried": [-3, -2, -1, 0, 1, 2, 3, 4, 5, 6, 7], "r2SCAN_relaxations_in_the_small_cell": 706, "r2SCAN_relaxations_in_the_main_cell": 84, "HSE06_relaxations": 40}, "host_crystal": {"lattice": "relaxed in r²SCAN", "primitive_cell_Å": ["0.0000 0.0000 3.2003", "4.7600 0.0000 0.0000", "0.0000 4.7600 0.0000"], "atoms_Å": ["Sn 0.0000 0.0000 0.0000", "Sn 2.3800 2.3800 1.6002", "O 1.4560 1.4560 0.0000", "O 3.3040 3.3040 0.0000", "O 0.9240 3.8361 1.6002", "O 3.8361 0.9240 1.6002"], "static_permittivity_in_r2SCAN_xx_yy_zz": [11.9, 11.9, 9.6], "supercells": {"small": {"atoms": 72, "nearest_image_Å": 9.6}, "main": {"atoms": 120, "nearest_image_Å": 12.4, "matrix": [[-2, 2, -1], [2, -1, -2], [-2, -2, 1]], "k_point": [0.188, -0.23, 0.25]}, "large": {"atoms": 288, "nearest_image_Å": 16.5}}}, "notes_on_the_results": {"notes_with_values_in_HSE06_unless_they_name_another_method": ["N_O–v_O(+6) has a charge correction of 4.9 eV, so its energy is less sure.", "N_O–v_O(+6) fits a point charge poorly, so its correction may be off by 0.3 eV, by a rough estimate.", "N_O–v_O(+5) has a state in which atoms of the host have joined or left their sites, which isn't counted, whether the host or a guest holds the further holes. It would lie under the less positive charges for a Fermi level below 0.48 eV.", "N_O–v_O(+6) has a state in which atoms of the host have joined or left their sites, which isn't counted, whether the host or a guest holds the further holes. It would lie under the less positive charges for a Fermi level below 0.48 eV. The state that is given lies 1.13 eV above it.", "N_O–v_O(+7) has a state in which atoms of the host have joined or left their sites, which isn't counted, whether the host or a guest holds the further holes. It would lie under the less positive charges for a Fermi level below 0.44 eV.", "N_O(+5) is metastable: in r²SCAN the same atoms are 0.75 eV lower as another defect, which isn't counted and wasn't itself searched. There: One Sn lies between the sites, with 4 O at 1.92 to 2.03 Å and 1 N at 2.33 Å. One N lies 0.76 Å from a 6-fold site of Sn, with 2 O at 1.25 Å and 1 Sn at 2.33 Å. A 3-fold site of O is empty, 3.31 Å from the Sn and 2.03 Å from the N. Those two atoms are 2.33 Å apart.", "N_O(+5) has a charge correction of 3.8 eV, so its energy is less sure.", "N_O(+5) fits a point charge poorly, so its correction may be off by 0.2 eV, by a rough estimate.", "N_O(+4) fits a point charge poorly, so its correction may be off by 0.2 eV, by a rough estimate.", "N_O(+4) has a state in which atoms of the host have joined or left their sites, which isn't counted, whether the host or a guest holds the further holes. It would lie under the less positive charges for a Fermi level below 0.94 eV. The state that is given lies 0.65 eV above it.", "N_O(+5) has a state in which atoms of the host have joined or left their sites, which isn't counted, whether the host or a guest holds the further holes. It would lie under the less positive charges for a Fermi level below 0.92 eV. The state that is given lies 1.19 eV above it."]}, "run_times": ["search of many r²SCAN relaxations, four at a time, in the small cell, 15 runs (71 to 72 atoms): 802 to 1,836 s each on 16 vCPUs (AMD EPYC).", "r²SCAN relaxation, in the main cell, 93 runs: 38 to 321 s each on 8 vCPUs (AMD EPYC, Intel Xeon).", "HSE06 band edges, in the primitive cell (6 atoms): 9 s on 32 vCPUs (AMD EPYC).", "r²SCAN band edges, in the primitive cell, 2 runs (6 atoms): 8 s each on 32 vCPUs (AMD EPYC).", "HSE06 relaxation, in the main cell, 41 runs: 6 to 13 s each on one H100.", "r²SCAN relaxation, in the large cell, 6 runs: 4 to 11 s each on one H100.", "PBE0 relaxation, in the main cell, 6 runs: 5 to 9 s each on one H100.", "PBE0 band edges, in the primitive cell (6 atoms): 8 s on 32 vCPUs (AMD EPYC)."]}